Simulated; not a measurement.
{"formula": "BiCuW2O8", "space_group": "P-1", "property": "band gap", "method": {"name": "HSE06, without phonons or spin–orbit coupling, but for the values that name the coupling", "program": "dft", "known_error": "In our tests on 25 oxides of early transition metals to which it gave 2 to 4 eV, HSE06 missed the measured gap, mostly an edge of absorption, by 0.4 eV on average, and was usually too wide."}, "notes": ["HSE06's band edges were sought on its k-mesh, at points where the ground state's bands lie at or near their edges, and where its own levels pointed to a narrower gap. So a place that symmetry doesn't fix is usually taken from those bands, and is only rough.", "The change that spin–orbit coupling makes to the gap is from HSE06 made self-consistent with it.", "Coordinates of k are in the reciprocal axes of the conventional cell.", "The remaining notes are on the crystal's structure and ground state.", "A measured crystal that otherwise matches it is reported with a distortion to a lower symmetry, which the calculated one lacks.", "r²SCAN binds monovalent Cu in oxides too weakly against divalent Cu and the metal, by about 0.1 eV for each Cu atom in our test against measurement. So it makes Cu₂O unstable against CuO and Cu, though the real one is stable."], "values": {"band_gap_eV": 2.36, "gap_type": "indirect", "valence_top_at": "zone-boundary point k = (0.5, −0.5, 0)", "conduction_bottom_at": "near k = (−0.24, 0.49, 0.18)", "least_direct_gap_eV": 2.44, "least_direct_gap_at": "zone-boundary point k = (0.5, −0.5, 0)", "band_gap_with_spin_orbit_eV": 1.8, "gap_type_with_spin_orbit": "direct, or nearly so", "least_direct_gap_with_spin_orbit_eV": 1.8}, "measured": ["Measured: smallest direct gap 1.95 eV (triclinic, powder, UV-vis absorption).", "Measured: smallest direct gap 1.97 eV (triclinic, powder, steady-state photoluminescence)."], "structure": {"cell": {"a": 5.01, "b": 6.052, "c": 6.159, "alpha": 109.44, "beta": 92.07, "gamma": 112.5}, "sites": [["Bi", "1a", 0, 0, 0], ["Cu", "1f", 0.5, 0, 0.5], ["W", "2i", 0.2445, 0.477, 0.6669], ["O", "2i", 0.0032, 0.2539, 0.7758], ["O", "2i", 0.032, 0.6897, 0.6625], ["O", "2i", 0.4608, 0.2968, 0.5225], ["O", "2i", 0.5035, 0.2745, 0.0752]], "relaxed_in": "r²SCAN", "starting_structure": "a calculated one from the Alexandria database"}, "ground_state": {"method": "r²SCAN", "program": "dft", "energy_above_hull_meV_per_atom": 28, "band_gap_eV": 1.35, "band_gap_with_spin_orbit_eV": 0.93, "magnetic_order": "none"}, "run_times": {"this_property": ["HSE06 single point with band energies, 2 runs (12 atoms): 12 s (36 k-points, bands at 2 k-points) and 29 s (120 k-points, bands at 8 k-points) on 16 vCPUs (AMD EPYC).", "HSE06+SOC single point with band energies (12 atoms, 36 k-points, bands at 2 k-points): 93 s on 16 vCPUs (AMD EPYC).", "Together these used 36 vCPU-minutes."]}}